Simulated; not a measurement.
{"step": "HI* → H* + I*", "face": "D0₂₃-ZrAl₃(110)", "about": "Part of a network of reactions for the thermal atomic layer deposition of ZrAl3 on itself. The slab was cut from the crystal at rev-vdW-DF2's lattice (a = 4.007, c = 17.296 Å), and is 8.6 Å thick, with its lowest 57% of atoms held and Al outermost. In rev-vdW-DF2 it had the lowest surface energy of 26 endings of 5 low-index faces that aren't polar, each in its smallest cell, at chemical potentials midway between those of the film's equilibria with its two neighbouring solids. In rev-vdW-DF2's tests of this slab with Cl, CO and an adatom, a finer k-mesh than the energies' moved an energy of adsorption by up to 0.03 eV (1.9%), a wider cell (where the site was the same) by 0.01 eV (0.7%), and more held layers by 0.05 eV (3.6%), where the percentages are of those energies' mean size. The film is taken to be this form of the crystal, though it may grow in another, or be amorphous.", "method": "Plane-wave PAW DFT in our DFT code. rev-vdW-DF2 made the structures and vibrations, from starts that learned potentials proposed, and r²SCAN+rVV10, optB88-vdW and RPBE are single points on those structures. optB88-vdW is close kin to rev-vdW-DF2, so their agreement shows little, and RPBE has no dispersion, so it binds large fragments too weakly. A star marks what is adsorbed. Each fragment is alone in its cell on a clean face, where a film that grows is crowded and rough. Energies are electronic, with no zero-point energy unless they say so. The slab is Al66Zr18, with its lowest 48 atoms held, in a cell of 1.47 nm² by 25 Å, with a dipole correction. Its k-mesh is 2×2 shifted for structures and 3×3 shifted for energies, which are extrapolated from a Gaussian smearing of 0.2 eV. Each energy had a search for lower electronic states. rev-vdW-DF2's also tested for a magnet, and the other methods have spin only where it found one. Wavenumbers are with the slab held still, so by the reduced mass the stretch of a bond to one of its atoms is too low, by up to about half where that atom is much the lighter. Reactants and products are each at their lowest found, and apart, from runs that aren't among those timed here. Free molecules and solids were relaxed in rev-vdW-DF2 too, in cells and meshes of their own, and each method has one cutoff for them and the slab. Atoms count as bonded within 1.22 times the sum of their covalent radii plus 0.1 Å, and hollows of different stacking aren't told apart.", "search": "The learned potential PET-MAD began 18 scans and 40 guesses with the bonds half made, and refined the lowest, which it also tried at 24 other places. Another learned potential climbed from 32 copies of the lowest tops. DFT tried 4 of the lowest paths, and a lower one may exist. Moves between sites and conformers are taken to be faster than the step. One calculator jumped between all these structures, which is the likely cause of any warning on its trajectory's energy.", "known_errors": ["Against 15 barriers of small molecules on Ru, Rh, Ir and NiAl, derived from measurements (three are those of functionals that match molecular beams, one of them RPBE), the mean absolute error was 0.41 eV (46% of the mean size) in rev-vdW-DF2, 0.50 (55%) in r²SCAN+rVV10, 0.35 (39%) in optB88-vdW and 0.16 (18%) in RPBE. On average rev-vdW-DF2 put the 7 from the gas 0.56 eV (77%) too low, the 5 splittings on the surface 0.29 eV (31%) too low and the 3 recombinations 0.28 eV (22%) too high. In rev-vdW-DF2, 29 differences between them of over 0.2 eV (0.87 on average) were 58% off, and 86% had the right sign. So rev-vdW-DF2 missed our pass mark (0.2 eV and 25%, with differences under 50% off and 85% right in sign). RPBE met it. Trends between faces are barely tested. No measured case had a halogen, a precursor or a large ligand, or was on Mo or a silicide.", "A random 162 steps were searched again on PET-MAD alone, about three times as hard and from another seed. In rev-vdW-DF2 its top was over 0.1 eV lower (about 14% of a typical barrier) in 24, and that much higher in 11. Only 10 of the lower ones were converged saddles that lead to the products, and those were at most 0.5 eV lower.", "As a test of the program alone, VASP made r²SCAN+rVV10 single points on the same structures for 1099 steps of smaller fragments without spin. Its barriers differed from our DFT code's by a mean 0.004 eV (0.6% of their mean size), and by at most 0.03."], "outcome": "The top is a saddle that was converged on DFT's forces, with a negative curvature along its mode. DFT relaxations from its two sides gave the structures before and after it. Those could stop at 0.05 eV/Å, so either may be a shelf and no true minimum.", "top_above_the_reactants_eV": {"rev-vdW-DF2": 0.0, "r²SCAN+rVV10": 0.0, "optB88-vdW": 0.0, "RPBE": 0.01, "range": "0.01 eV, of values near zero (0.00 eV without RPBE)"}, "top_above_the_free_molecule_eV": {"rev-vdW-DF2": -0.39, "r²SCAN+rVV10": -0.35, "optB88-vdW": -0.4, "RPBE": -0.02, "range": "0.38 eV, 131% of their mean size (0.05 eV without RPBE)", "signs": "too near zero to tell"}, "reaction_energy_eV": {"rev-vdW-DF2": -1.87, "r²SCAN+rVV10": -2.04, "optB88-vdW": -1.9, "RPBE": -1.81, "range": "0.23 eV, 12% of their mean size (0.17 eV without RPBE)", "signs": "agree"}, "rates": {"about": "By transition-state theory, at kT/h over the highest in free energy of the top and the two sides, with no tunnelling, diffusion or count of equivalent paths. Where two fragments meet, a constant is per site, and is to be multiplied by both coverages. The adsorbate's atoms vibrate harmonically on a rigid slab, with imaginary modes and those under 50 cm⁻¹ raised to that, which understates the entropy of what is loosely bound.", "°C": [200, 300, 400], "forward": {"rev-vdW-DF2_zero_point_change_to_the_top_eV": -0.01, "rev-vdW-DF2_prefactor_over_the_top_at_300_°C_per_s": "1.4e+12", "log10_rate_constant_per_s": {"rev-vdW-DF2": [12.3, 12.3, 12.3], "r²SCAN+rVV10": [12.2, 12.2, 12.2], "optB88-vdW": [12.3, 12.3, 12.2], "RPBE": [12.2, 12.2, 12.2], "range": [0.1, 0.1, 0.1], "range_without_RPBE": [0.1, 0.1, 0.1]}}, "backward": {"rev-vdW-DF2_zero_point_change_to_the_top_eV": -0.06, "rev-vdW-DF2_prefactor_over_the_top_at_300_°C_per_s": "5.4e+12", "log10_rate_constant_per_s": {"rev-vdW-DF2": [-6.7, -3.2, -0.8], "r²SCAN+rVV10": [-8.5, -4.7, -2.1], "optB88-vdW": [-6.9, -3.4, -1.0], "RPBE": [-6.1, -2.8, -0.4], "range": [2.4, 1.9, 1.7], "range_without_RPBE": [1.8, 1.5, 1.3]}}, "from_the_gas": {"about": "Of an ideal gas that is trapped at every collision, and then either leaves or takes this step, on 15 sites a nm².", "collisions_per_site_and_s_at_10_Pa": [7100.0, 6500.0, 6000.0], "log10_chance_per_collision": {"rev-vdW-DF2": [0.0, 0.0, -0.1], "r²SCAN+rVV10": [0.0, -0.1, -0.2], "optB88-vdW": [0.0, 0.0, -0.1], "RPBE": [-2.3, -2.3, -2.3], "range": [2.3, 2.3, 2.2], "range_without_RPBE": [0.0, 0.1, 0.1]}}}, "in_rev-vdW-DF2": {"apart": {"HI*": "no bond to the slab", "H*": "H to 2 Al", "I*": "I to 2 Al"}, "along_the_path": {"before": {"eV_against_the_top_on_the_structures_mesh": 0.0, "parting_I1–H2_Å": 1.74, "bonded": "no bond to the slab"}, "top": {"eV_against_the_top_on_the_structures_mesh": 0.0, "parting_I1–H2_Å": 1.78, "bonded": "no bond to the slab"}, "after": {"eV_against_the_top_on_the_structures_mesh": -1.54, "parting_I1–H2_Å": 4.44, "bonded": "I to 2 Al; H to 2 Al"}}, "at_the_top": {"bonds_to_the_slab_Å": "none, and the nearest contact is 2.38 Å", "own_bonds_Å": {"I1–H2": 1.78}, "bader_charge_e": -0.3, "bader_charges_e": {"I1": -0.19, "H2": -0.11}, "work_function_eV": {"clean": 4.21, "with_it": 4.47}, "largest_move_of_a_slab_atom_Å": 0.11, "wavenumbers_cm-1": "12i 8 16 330 490 895", "structure_Å": "I1 0.00 0.00 2.76; H2 0.92 -0.96 1.58"}}, "notes": ["No barrier was sought between the gas and its adsorbed state."], "run_times": ["a search for a fragment's poses with the learned potential PET-MAD (86 atoms): 326 s on 16 vCPUs (Intel Xeon).", "a search for a step's saddles with the learned potential PET-MAD (86 atoms): 801 s on 16 vCPUs (AMD EPYC).", "rev-vdW-DF2 search for a saddle and its ends in our DFT code, with the learned potential PET-MAD choosing the steps, 2 runs (86 atoms): 429 to 521 s each on 16 vCPUs (AMD EPYC).", "rev-vdW-DF2 relaxation of a slab in our DFT code (84 atoms): 34 s on 16 vCPUs (Intel Xeon).", "rev-vdW-DF2 single point on a slab in our DFT code, with a search for lower electronic states, 3 runs (84 to 86 atoms): 63 to 316 s each on 16 vCPUs (AMD EPYC, Intel Xeon).", "r²SCAN+rVV10 single point on a slab in our DFT code, with a search for lower electronic states, 2 runs (84 to 86 atoms): 99 to 233 s each on 16 vCPUs (AMD EPYC, Intel Xeon).", "optB88-vdW single point on a slab in our DFT code, with a search for lower electronic states, 2 runs (84 to 86 atoms): 41 to 56 s each on 16 vCPUs (AMD EPYC).", "RPBE single point on a slab in our DFT code, with a search for lower electronic states, 2 runs (84 to 86 atoms): 28 to 31 s each on 16 vCPUs (AMD EPYC).", "searches for saddles and their ends with a learned potential, and not DFT (86 atoms): 34 s on one shared H100.", "rev-vdW-DF2 force constants of an adsorbate by finite differences in our DFT code (86 atoms): 312 s on 16 vCPUs (Intel Xeon)."]}